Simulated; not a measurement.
{"material": "amorphous W₅₈B₃₇Ta₅", "nominal_atomic_percent": {"B": 37.0, "Ta": 5.0, "W": 58.0}, "how_its_cells_were_made": "The learned potential PET-MAD-S 1.6 cooled 6 melts of about 100 atoms (starting temperature 4500 K) at 120 K/ps, with its pressure corrected to DFT's, to 45% of their starting temperature, and then to 300 K in a few ps. VASP, in r²SCAN at one k-point, without spin, then relaxed each glass's atoms and volume at 0 K. So fast a quench leaves more disorder than a real glass has, and the composition may really crystallise or unmix.", "cells": 6, "density": {"method": "The volume that VASP's r²SCAN gave after the learned potential's quench.", "known_error": "Against 31 measured amorphous metals it was 3% high on average, and its root-mean-square error in a change was 9%.", "g_per_cm3": 15.8}, "resistivity": {"method": "Calculated by the Kubo–Greenwood formula, in r²SCAN without spin, by our plane-wave PAW DFT code, at 500 eV on a shifted 3×3×3 mesh. The formula's delta function is broadened to a half-width of 0.1 eV at 1/e of its height. The cells' conductivities are averaged over the axes and then over the cells. The structure is VASP's relaxed one, with no thermal motion, so the temperature enters only by the Fermi function. Spin–orbit coupling, localisation beyond the cell, and a real sample's impurities, voids and surfaces are left out.", "known_error": "It narrowly missed our bar on 93 measured amorphous metals with under 40% of Mn, Fe and Co. It was about 10% low on average, and the root-mean-square error of the logarithm was 26% (32% among films), against 53% for one constant. By a split made afterwards, the 71 that are based on transition metals give 21% against 28%, with 83% of clearly different pairs in the right order, where our bar is 85%. All ten that measure over 300 µΩ cm came out at 0.4 to 0.7 of that. Only one of the 93 held nitrogen, and none was a boride or phosphide of an early transition metal.", "numerical_tests": "In tests on other cells, a 4×4×4 mesh moved seven resistivities by −2 to +7%. In PBEsol, 200 atoms moved three glasses' by about 1%, and raised a better conductor's by 19%. Our own sum on VASP's matrix elements agreed within 3% in three cells, in r²SCAN and PBEsol.", "cautions": ["Some of these results are doubtful; see the notes after them."], "at_300_k_microohm_cm": 170.0, "its_standard_error_over_the_cells": 8.0, "by_cell_microohm_cm": {"1": 189.0, "2": 186.0, "3": 143.0, "4": 183.0, "5": 153.0, "6": 176.0}, "at_other_broadenings_microohm_cm": {"0.05 eV": 184.0, "0.2 eV": 164.0, "0.4 eV": 157.0}, "notes_on_the_results": {"cautions": ["In cells 2, 3, 4 and 6, the program found no broadening at which the conductivity is level at 300 K.", "Among the checked alloys that were calculated at 100 to 200 µΩ cm, one constant did as well as this method (22%), so a small difference from another such alloy may not be real."]}}, "thermal_conductivity": {"method": "The electrons' part is from the same Kubo–Greenwood sums, in r²SCAN without spin, by our plane-wave PAW DFT code. The vibrations' part is by the harmonic theory of Allen and Feldman, in r²SCAN without spin, by our plane-wave PAW DFT code. That relaxed the atoms of cells 1 and 2 again, and found the force constants by perturbation theory, at 500 eV and Γ with the levels smeared by 0.2 eV. They were interpolated to 4×4×4 wavevectors, and the theory's delta function was given a standard deviation of 0.59 to 0.6 meV. The structure is frozen at every temperature. Anharmonicity and the long free paths of sound waves are left out.", "known_error": "It failed our check on 17 totals from laboratories, with a root-mean-square error of the logarithm of 44%, against 42% for a guess from one resistivity for all. Without one paper's three Fe–Sn films, whose values are indirect, those are 27 and 39%. By a split made afterwards, the seven non-magnetic ones, all bulk glasses of Zr or Pd, give 9 and 15%, but are too few to judge by. The electrons' part has the resistivity's error. In five non-magnetic glasses the vibrations' part was 0.4 to 0.8 of what the measured total leaves after the Wiedemann–Franz law. Only room temperature was compared.", "total_at_300_k_w_per_m_k": 4.87, "electrons_part_at_300_k_w_per_m_k": 4.34, "their_lorenz_number_v2_per_k2": 2.45e-08, "vibrations_part_at_300_k_w_per_m_k": 0.53, "total_by_temperature_w_per_m_k": {"100 K": 1.87, "150 K": 2.65, "200 K": 3.4, "250 K": 4.14, "300 K": 4.87, "400 K": 6.34, "500 K": 7.83, "600 K": 9.34}, "notes_on_the_results": {"cautions": ["Cell 1: It had an imaginary mode of 23.5 cm⁻¹ at Γ, and was pushed along that and relaxed again."]}}, "thermopower": {"method": "The same Kubo–Greenwood sums, in r²SCAN without spin, by our plane-wave PAW DFT code.", "known_error": "It isn't converged in the mesh or the broadening, and halving or doubling that flipped its sign in about a third of 270 alloys. In three papers' nine glasses, eight of them based on Ca or Ga, its sign was right, and its root-mean-square error was 4 µV/K, against 6 for guessing zero. It didn't follow their changes with composition.", "at_300_k_microvolt_per_k": -0.3, "its_standard_error_over_the_cells": 2.0, "at_other_broadenings_microvolt_per_k": {"0.05 eV": 0.8, "0.2 eV": -1.7}}, "density_of_states": {"method": "Our sums over the same levels, in r²SCAN without spin, by our plane-wave PAW DFT code, each broadened by exp(−x²/s²) with s = 0.15 eV, and counting both spins.", "known_error": "It wasn't checked against measurements. A measured Sommerfeld coefficient is larger than the bare one, by the electrons' coupling to vibrations and spins.", "at_the_fermi_level_per_ev_and_atom": 0.41, "bare_sommerfeld_coefficient_mj_per_k2_and_mole_of_atoms": 0.97, "by_depth_below_the_fermi_level_per_ev_and_atom": {"0.5 eV": 0.45, "1 eV": 0.51, "1.5 eV": 0.57, "2 eV": 0.66, "2.5 eV": 0.73, "3 eV": 0.78, "3.5 eV": 0.79, "4 eV": 0.76, "4.5 eV": 0.69, "5 eV": 0.55, "5.5 eV": 0.45, "6 eV": 0.37, "6.5 eV": 0.33, "7 eV": 0.28, "7.5 eV": 0.18, "8 eV": 0.19}}, "thermodynamics": {"method": "Our harmonic sums over the modes of cells 1 and 2, in r²SCAN without spin, by our plane-wave PAW DFT code, at constant volume and with no part for electrons or spins.", "known_error": "They weren't checked against measurements. They leave out anharmonicity, expansion, the glass transition and the configurational entropy.", "heat_capacity_j_per_g_k": {"100 K": 0.0981, "150 K": 0.126, "200 K": 0.146, "250 K": 0.16, "300 K": 0.17, "400 K": 0.184, "500 K": 0.191, "600 K": 0.196}, "vibrational_entropy_at_300_k_j_per_k_and_mole_of_atoms": 26.4, "zero_point_energy_mev_per_atom": 54.6}, "run_times": ["r²SCAN ground state and Kubo–Greenwood sums in our DFT code, 6 runs (100 atoms): 130 to 164 s each on 16 vCPUs (AMD EPYC).", "r²SCAN relaxation, perturbation theory and Allen–Feldman sums in our DFT code, 2 runs (100 atoms): 506 to 1,002 s each on 16 vCPUs (AMD EPYC)."]}